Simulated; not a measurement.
{"film": "amorphous In–Ga–Zn oxide (In:Ga:Zn = 10:1:1)", "defect": "one F in place of an O", "series": "F atoms in place of O in amorphous In–Ga–Zn oxide (In:Ga:Zn = 10:1:1), from site to site", "method": "Plane-wave PAW DFT in our DFT code, at the one k-point (¼, ¼, ¼) and at the film's own fixed lattice. r²SCAN found the structures, with the middle of a smooth cutoff at 330 eV in the searches and then at 540 eV. HSE06, DD-PBE0 and HISS are single points at those structures, at 510 eV. DD-PBE0 has 1/ε∞ = 0.25 of exact exchange, by the film's calculated ε∞, and HISS is a double range-separated hybrid. An even number of electrons was relaxed without spin, and then tested for a lower magnetic state in r²SCAN, but not in the hybrids. \"HSE06, relaxed\" is no single point, but has each structure converged again in HSE06. At each charge DFT relaxed starting structures about the site. Where a first round of those gave a form of the wanted sort, with an even number of electrons, a learned potential proposed more. The lowest form of that sort was taken, which needn't be the lowest in the cell. Where hops were searched, it then settled, step by step, into any lower minimum that it reaches with its charge kept, either over less than 0.2 eV or, if that minimum is no hop away, by a way no higher than its lowest hop. The film wasn't annealed about it. At +1 it's the ion F⁻ at the chosen O's site, or within 2.5 Å of it. At −1, r²SCAN searched for a form that traps two further electrons on metals, of which one lies within 4.2 Å of that site or of the ion. Where there is none, or the level (+1/−1) lies over the conduction edge, it's a shallow donor as far as this search shows, and any such trap is at most metastable. Its starts had the ion at or beside its site, so that form and level are for an ion that has had no time to diffuse away. Parting into a neutral vacancy and a distant ion is often lower, and is estimated apart, where both were calculated. That adds the vacancy's formation energy to that of the added ion that is its cell's lowest in r²SCAN, with no interaction or barrier. Charge 0 wasn't searched, since all three traps of one electron that we tested gave it to the band in a larger cell. A formation energy has the Fermi level at the same method's conduction edge, counts F from ½F₂ and O from ½O₂ at rest, and has Kumagai and Oba's correction for a charge's images. A level (q/q′) is the Fermi level at which those charges' lowest forms tie. Unless they say otherwise, levels are counted from the same method's conduction edge in the perfect cell, with its atoms at rest, so a positive one is in the band. The valence edge is that cell's highest filled level, and a level under it means that the holes would rather be in the band. Two charges' forms may lie at different places, and what is calculated from both then includes the energy of that move. The edges are from a 2×2×2 mesh through Γ. Electrons that spread over more than a quarter of the atoms are the band's, and give no value. Atoms' charges and spins, lengths and harmonic wavenumbers are r²SCAN's, the last with all but the defect's own atoms held. A free energy adds the ideal gases, those atoms' modes and an O₂'s spin states, less the chosen O's three modes for each O of the film that those atoms include or replace, and no other change in the film's vibrations or edges. To see whether the glass itself had relaxed, each of r²SCAN's forms was undone and relaxed, which can miss a gain. A form one hop away wasn't, and may include one. It's the end of a hop that was recorded, and others may end lower. In, Ga and Zn count as bonded to O, F or N within 2.65, 2.35 and 2.5 Å, and to Cl within 0.35 more. Two anions are bonded within 2.1 Å, or 2.3 with Cl. A metal's count of O leaves out an added O₂. Its bond to O is broken or made if it passes that length by 0.15 Å on both sides. Coordinates are in Å from the middle of the defect's anions, or from the O that has most of a lone hole, as are a form's distances to the chosen site and to other forms. The film's change leaves out any atom that is added or taken out, with its bonds.", "film's_making": "The film is modelled by 7 cubic, periodic and stoichiometric cells of 177 atoms, with no surface and no hydrogen of their own. A learned potential cooled each from a melt, at 30 K/ps from 1,900 to 700 K, at no pressure. Most compositions were cooled more slowly, but those like this one then tend to crystallise. 1 more of this film's cells was dropped for beginning to crystallise. r²SCAN relaxed the cells to zero pressure, though a cube keeps a shear stress of about 1 GPa, and aged them: it put a vacancy (neutral, and +2) or a proton at each O, or a hydride beside each metal atom, relaxed, undid that and relaxed again, and kept any form that was over 0.04 eV lower with no O–O or metal–metal bond. A wider search can still find lower ones. A sputtered or ALD film isn't made so, and its structure may differ.", "known_errors": "At 30 sites of ten such defects in three compositions, r²SCAN's search was repeated with up to twice the starts and other random shakes. Of their 55 forms, 51 kept their energy within 0.05 eV. The other four differed by 0.3 to 0.5 eV (20 to 35% of r²SCAN's mean gap), two each way, so a search can miss a lower form. The two that fell were among the five traps beside F or Cl, so the level (+1/−1) may well be too high, there by 0.15 eV. In cells four times as large, relaxed again in r²SCAN at the lower cutoff and with no new search, 55 formation energies moved by 0.13 eV, and 39 levels by 0.12 (root mean squares; both about 9% of that gap). Those of charged added O, of two holes and of two trapped electrons moved by up to 0.5. At the same structures, 16 r²SCAN levels differed in VASP by 0.04 eV, and 47 formation energies by 0.08 (root mean squares; 3 and 6% of that gap). From each method's conduction edge, 27 two-electron levels of added O, and of N, F or Cl in an O's place, lay on average 0.60 eV higher in r²SCAN than in the RPA with G₀W₀'s edge, and 0.42 higher in HSE06 (20 and 14% of G₀W₀'s gap). DD-PBE0's and HISS's differed from the RPA's by 2 and 4% of it (root mean squares).", "lab_check": "No energy or level of this defect in an amorphous film was compared with a measurement, so those and their trends with composition are unchecked. In crystals, the enthalpies of making ZnF₂ and GaF₃ from their metals' oxides and F₂, with O₂ given off, were compared with measured ones, at 298 K and with r²SCAN's harmonic modes. HSE06's were 2.5% off (0.05 eV for each F; a root mean square), within our bar of 0.2 eV, r²SCAN's and DD-PBE0's 3%, and HISS's 6%. In crystalline In₂O₃ and ZnO, r²SCAN's search found no form that traps further electrons. That agrees with measured films of In₂O₃ and (Mg,Zn)O, in which F is a shallow donor, though most of their F gives no carrier. HSE06's gap of amorphous InGaZnO₄ is 21% under measured ones, and DD-PBE0's and HISS's are 8 to 9% over.", "cell": {"atoms": "In60 Ga6 Zn6 O105", "side_Å": 13.31, "film's_density_g/cm³": 6.57}, "site": "cell 2, site 94 (In3), an O that was chosen at random, apart from its cell's others", "that_O_in_the_perfect_film": {"its_metals_(and_how_many_O_each_has)": "In at 2.07 Å (5 O), In at 2.10 Å (6 O), In at 2.16 Å (6 O)", "Bader_charge_e": -1.28, "electron's_potential_energy_over_the_mean_at_O_eV": 0.43, "atoms_within_3.5_Å_of_it_xyz": "O 0.00 0.00 0.00; In 0.52 1.86 -0.73; In 0.11 -1.64 -1.31; In 0.40 -0.99 1.88; O 0.07 -2.87 0.55; O 2.46 -0.81 1.51; O -0.54 -0.39 -2.97; O 2.66 1.57 -0.76; O 0.20 3.02 1.00; O 2.26 -1.73 -1.49; O -2.16 -2.13 -1.31; O -1.67 -1.64 2.37; O -1.45 2.61 -1.60; In 3.45 -0.37 -0.29"}, "cell's_gap_eV": {"r²SCAN": 1.1, "HSE06": 2.11, "DD-PBE0": 2.8, "HISS": 3.0, "HSE06, relaxed": 2.17}, "calculated_static_permittivity_in_the_correction": 14.6, "charges": [{"charge": "+1", "starting_structures": "26, of which 1 went to another place or bonding", "it_is": "a fluoride ion", "its_anions": [{"atom": "F", "its_metals_(and_how_many_O_each_has)": "In at 2.22 Å (4 O), In at 2.26 Å (5 O), In at 2.35 Å (5 O)", "Bader_charge_e": -0.8}], "from_the_chosen_site_Å": 0.11, "film's_change": {"furthest_move": "Zn by 0.39 Å", "bonds_broken": "1 Zn–O"}, "atoms_within_3.5_Å_xyz": "F 0.00 0.00 0.00; In 0.61 2.00 -0.73; In 0.13 -1.82 -1.32; In 0.40 -1.17 2.00; O 0.09 -2.88 0.56; O 2.39 -0.86 1.51; O -0.48 -0.49 -2.88; O 0.12 2.88 1.08; O 2.63 1.41 -0.75; O 2.25 -1.82 -1.47; O -1.41 2.53 -1.54; O -2.13 -2.24 -1.27; O -1.66 -1.77 2.40", "its_own_atoms'_wavenumbers_cm⁻¹": [322, 244, 190], "formation_energy_eV": {"r²SCAN": -1.75, "HSE06": -1.58, "DD-PBE0": -1.28, "HISS": -1.23, "HSE06, relaxed": -1.55}, "of_which_the_images'_correction_in_r²SCAN_eV": 0.11, "to_add_for_a_free_energy_eV": {"against": "1 bar of F₂ and 0.2 bar of O₂", "100 °C": -0.07}}, {"charge": "−1", "starting_structures": "38, of which 27 shared their charge with a band, or had no bond to hold it", "it_is": "a fluoride ion, with two electrons trapped near it", "its_anions": [{"atom": "F", "its_metals_(and_how_many_O_each_has)": "In at 2.14 Å (5 O), In at 2.21 Å (5 O)", "Bader_charge_e": -0.81}], "trapped_electrons": {"of_the_highest_filled_level": "In with 4 O has 23% (and gains 0.68 e), In with 5 O has 12% (and gains 0.37 e)", "closest_of_those_metals": "In–In at 3.15 Å, against 3.58 in the perfect film"}, "from_the_chosen_site_Å": 3.53, "film's_change": {"furthest_move": "O by 0.45 Å"}, "atoms_within_3.5_Å_xyz": "F 0.00 0.00 0.00; In -0.21 -1.18 1.77; In -0.64 -1.37 -1.62; Ga 0.27 2.02 -1.41; O -0.20 0.55 -2.42; O -0.61 -2.59 0.23; O 0.04 0.65 2.60; O 0.74 2.56 0.28; In -0.67 2.41 1.72; O -2.69 -0.78 -1.30; O 1.79 -1.96 1.63; O -2.46 1.90 0.62; O -2.41 -0.84 1.91; O 1.31 -2.31 -1.97", "its_own_atoms'_wavenumbers_cm⁻¹": [412, 319, 99], "trapped_electrons'_Kohn–Sham_level_from_the_conduction_edge_eV": {"r²SCAN": -0.08, "HSE06": -0.52, "DD-PBE0": -1.15, "HISS": -0.94, "HSE06, relaxed": -0.66}, "formation_energy_eV": {"r²SCAN": 0.84, "HSE06": 0.75, "DD-PBE0": 0.46, "HISS": 0.55, "HSE06, relaxed": 0.71}, "of_which_the_images'_correction_in_r²SCAN_eV": 0.08, "to_add_for_a_free_energy_eV": {"against": "1 bar of F₂ and 0.2 bar of O₂", "100 °C": -0.07}}], "between_the_charges'_forms_in_r²SCAN_Å": {"+1 and −1": 3.5}, "levels_from_the_conduction_edge_eV": {"(+1/−1)": {"r²SCAN": 1.3, "HSE06": 1.17, "DD-PBE0": 0.87, "HISS": 0.89, "HSE06, relaxed": 1.13}}, "stablest_of_these_charges_at_the_conduction_edge,_before_any_hop": {"r²SCAN": "+1", "HSE06": "+1", "DD-PBE0": "+1", "HISS": "+1", "HSE06, relaxed": "+1"}, "those_methods_agree_on_it": true, "formation_energy_of_this_site's_bare_vacancy,_before_any_settling_elsewhere,_by_charge_eV": {"+2": {"r²SCAN": 2.51, "HSE06": 2.62, "DD-PBE0": 3.24, "HISS": 3.68}, "0": {"r²SCAN": 3.48, "HSE06": 3.28, "DD-PBE0": 3.31, "HISS": 3.75, "HSE06, relaxed": 3.28}}, "energy_of_filling_it_from_½F₂,_with_electrons_at_the_conduction_edge_eV": {"from charge 0 to +1": {"r²SCAN": -5.23, "HSE06": -4.86, "DD-PBE0": -4.59, "HISS": -4.98, "HSE06, relaxed": -4.83}, "from charge +2 to +1": {"r²SCAN": -4.26, "HSE06": -4.2, "DD-PBE0": -4.52, "HISS": -4.91}}, "if_it_parts_into_that_vacancy_and_a_distant_ion": {"added_ions_compared_in_this_cell": 2, "formation_energy_of_the_lowest_at_−1_eV": {"r²SCAN": -3.05, "HSE06": -2.91, "DD-PBE0": -3.23, "HISS": -3.57, "HSE06, relaxed": -2.93}, "its_sum_with_the_neutral_vacancy's_eV": {"r²SCAN": 0.43, "HSE06": 0.37, "DD-PBE0": 0.08, "HISS": 0.18, "HSE06, relaxed": 0.34}, "that_sum_over_the_searched_form_at_−1_eV": {"r²SCAN": -0.41, "HSE06": -0.38, "DD-PBE0": -0.38, "HISS": -0.37, "HSE06, relaxed": -0.37}, "level_(+1/−1)_with_that_sum,_from_the_conduction_edge_eV": {"r²SCAN": 1.09, "HSE06": 0.98, "DD-PBE0": 0.68, "HISS": 0.71, "HSE06, relaxed": 0.95}, "note": "The bare vacancy is shallow in r²SCAN, so the band may take its electrons."}, "notes": ["At charge −1 the ion lies 3.5 Å from its site, so that form may be better seen as an added ion near a neutral vacancy.", "At charge −1, in r²SCAN, the highest filled level lies over the conduction edge or within 0.3 eV of it, so in a larger cell the band may take its electrons.", "In r²SCAN, HSE06, DD-PBE0, HISS and relaxed HSE06 it's a shallow donor here, unless the ion can leave its site behind, and this form at −1 is at most metastable."], "note_on_the_runs": "A run of rough relaxations has up to four, with the time of all and the steps of the longest.", "run_times": ["rough r²SCAN relaxations of a search, in our DFT code, 28 runs (177 atoms): 191 to 2,823 s each on 4 vCPUs (AMD EPYC, Intel Xeon).", "relaxations with a learned potential, and not DFT (177 atoms): 6 s on one shared H100.", "r²SCAN relaxation and single point, in our DFT code, 3 runs (177 atoms): 225 to 743 s each on 8 vCPUs (AMD EPYC, Intel Xeon).", "single points in HSE06, DD-PBE0, HISS, with the search for lower states, in our DFT code, 2 runs (177 atoms): 52 to 63 s each on one H100.", "HSE06 relaxation and single point, in our DFT code, 2 runs (177 atoms): 27 to 36 s each on one H100.", "r²SCAN force constants by finite differences, in our DFT code, 3 runs (177 atoms): 245 to 387 s each on 8 vCPUs (AMD EPYC, Intel Xeon).", "the molecule F₂ in each method, with its modes, in our DFT code (2 atoms): 194 s on 8 vCPUs (AMD EPYC 9755).", "the molecule O₂ in each method, in our DFT code (2 atoms): 82 s on one H200.", "rough r²SCAN relaxations of a search, in our DFT code (177 atoms): 32 s on 8 vCPUs (AMD EPYC).", "single points in HSE06, DD-PBE0, HISS, with the search for lower states, in our DFT code (177 atoms): 40 s on one H200.", "HSE06 relaxation and single point, in our DFT code (177 atoms): 27 s on one H200.", "single points in r²SCAN, HSE06, DD-PBE0, HISS, with the search for lower states, in our DFT code (177 atoms): 156 s on one H200.", "single points in HSE06, with the search for lower states, in our DFT code (177 atoms): 43 s on one H200."]}